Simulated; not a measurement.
{"conductor": "Mo (bcc)", "boundary": "Σ17 (530)[001] symmetric tilt boundary", "disorientation_deg": 28.1, "guest": "Sn", "series": ["The resistance that guests add to the Σ17 (530)[001] symmetric tilt boundary of Mo (bcc)", "The resistance that Sn adds to conductors' grain boundaries"], "method": "Landauer transmission at zero bias between two semi-infinite perfect crystals, from plane-wave PAW DFT in our DFT code, in r²SCAN, PBEsol and LAK (the meta-GGA of Lebeda, Aschebrock and Kümmel), all on one structure. The junction's potential comes from a slab of 92 atoms, with about 15 Å or more of each crystal, k-points that span 38 Å or more, a Gaussian smearing of 0.1 eV and no search for lower electronic states. Each crystal's potential comes from a bulk run of its own. The plane waves fade out smoothly around 450 eV in r²SCAN, 300 eV in PBEsol and 570 eV in LAK. The conductance per area, G, is averaged over the electrons' energies at 300 K, with the atoms at rest, and is summed over 1,087 inequivalent k-points in r²SCAN, which the program refined. With G₁ and G₂ the perfect crystals' ballistic conductances, the specific resistance is 1/G − (1/G₁ + 1/G₂)/2, a formula that takes the arriving electrons' directions to be randomised. 1 fΩ m² is 10⁻¹⁵ Ω m². Those sizes and methods are of the cell with 3.46 guests per nm². The clean boundary has the same cutoffs, in its own repeat.", "structure_found_by": "The clean boundary is flat, ordered and at 0 K. 2,924 trials on interatomic potentials, ranked by the learned potential PET-MAD, proposed its forms. r²SCAN relaxed the best in a periodic bicrystal, whose boundaries are about 13 Å apart, and this is the lowest that ended soundly, or the simplest that ties with it. It was then set between two perfect crystals at r²SCAN's lattice, which were held at the offset of that bicrystal's grains, and r²SCAN relaxed the 20 Å between them again, in a slab with about 7 Å or more of each. At 1.15 guests per nm², a learned potential proposed the guest's sites, r²SCAN relaxed 6 of them, and the lowest sound one was taken. Each denser cell starts from that site in a smaller repeat, with no new search, so it needn't be the lowest form at its coverage, and whether it would form wasn't calculated. Every cell was relaxed as a bicrystal with guests at one of its two boundaries, whose grains could part and slide, and then between perfect crystals as the clean one was. The guests are an ordered array, and not a random one. The dilute guest had no moment over 0.1 μB, so no cell has spin.", "tests": "On 15 ordered grain boundaries in 11 conductors, 25 Å of each crystal in the slab changed the resistance by at most 0.5%. Relaxing a region about 10 Å thicker around each of those boundaries changed its resistance by at most 2%. As a second code, SIESTA with TBtrans repeated 200 of our smaller ordered boundaries in PBEsol, on the same structures and by the same formula. Of those, 95 had a guest, and 183 were drawn at random. It gave no result on 2 more. Our DFT code's whole resistance differed from SIESTA's by a median 1.3%, and by at most 20%. In seven null tests, in which the guest was the host's own atom in a shaken supercell, the resistance came within 1.5% of the clean boundary's, and our margin for a real change is twice that. Without the refined run, what the guests add in the main method moved by a median 0.2% of the clean boundary's resistance, and by at most 3%, in 51 cells of 19 cases. A null test at copper's coherent twin was then 3.6% off, so without that run the margin is 7% at a boundary that reflects under a tenth.", "lab_check": "We found no usable measurement of what a known amount of an impurity adds to a boundary's resistance. On elemental metals' clean boundaries this method missed its lab check, as in earlier studies, since real polycrystals resisted up to several times as much.", "the_dilute_site": {"about": "In r²SCAN, PBEsol and RPBE, on r²SCAN's structures, scaled to each method's lattice, at a fixed length and at 0 K. A negative energy favours the boundary over the guest's lowest site in the bulk. In 20 tests, twice the area moved such an energy by about 0.04 eV on average (3 to 6% of the mean size), and by 0.2 eV at most. The lab check above isn't of these energies.", "sort": "in place of Mo", "distance_from_the_boundary's_plane_A": 0.61, "segregation_energy_eV": {"r²SCAN": -0.76, "PBEsol": -0.77, "RPBE": -0.78}}, "by_coverage": [{"guests_per_nm2": 1.15, "guests'_spacing_along_their_rows_and_between_those_A": [9.5, 9.2], "doubts": ["Some of these results are doubtful; see the notes after them."], "results": {"r²SCAN": {"specific_resistance_fOhm_m2": 0.914, "conductance_per_fOhm_m2": 0.5717, "perfect_crystal's_ballistic_conductance_per_fOhm_m2": 1.2, "percent_of_channels_reflected": 52.2, "program's_estimate_of_the_k_sum's_error_in_the_conductance_percent": 0.8}, "PBEsol": {"specific_resistance_fOhm_m2": 0.867, "conductance_per_fOhm_m2": 0.5968, "perfect_crystal's_ballistic_conductance_per_fOhm_m2": 1.24, "percent_of_channels_reflected": 51.7, "program's_estimate_of_the_k_sum's_error_in_the_conductance_percent": 0.8}, "LAK": {"specific_resistance_fOhm_m2": 0.975, "conductance_per_fOhm_m2": 0.5432, "perfect_crystal's_ballistic_conductance_per_fOhm_m2": 1.16, "percent_of_channels_reflected": 53.0, "program's_estimate_of_the_k_sum's_error_in_the_conductance_percent": 0.8}}, "clean_boundary's_specific_resistance_fOhm_m2": {"r²SCAN": 0.861, "PBEsol": 0.811, "LAK": 0.937}, "added_resistance_fOhm_m2": {"r²SCAN": 0.053, "PBEsol": 0.056, "LAK": 0.038}, "added_as_percent_of_the_clean": {"r²SCAN": 6, "PBEsol": 7, "LAK": 4}, "agreement": "All 3 methods with a value have it raise the resistance, by 4% to 7%.", "in_r²SCAN": {"guest's_neighbours_within_1.25_times_its_shortest_bonds_A": {"Mo": [2.76, 2.79, 2.82, 2.83, 2.88, 2.92, 3.06, 3.08, 3.15, 3.16, 3.23, 3.36, 3.36, 3.45]}, "widening_over_the_clean_boundary_A": 0.05, "grains'_slide_from_the_start_A": 0.17, "largest_change_in_a_distance_under_3.5_A_from_the_start_A": 0.17, "guest's_Bader_charge_e": -0.2}, "notes_on_the_results": {"doubts": ["In r²SCAN and PBEsol and LAK this cell or the clean one lacks the second, refined self-consistent run, so their difference is less sure."]}}, {"guests_per_nm2": 3.46, "guests'_spacing_along_their_rows_and_between_those_A": [3.2, 9.2], "doubts": ["Some of these results are doubtful; see the notes after them."], "results": {"r²SCAN": {"specific_resistance_fOhm_m2": 0.984, "conductance_per_fOhm_m2": 0.5503, "perfect_crystal's_ballistic_conductance_per_fOhm_m2": 1.2, "percent_of_channels_reflected": 54.1, "program's_estimate_of_the_k_sum's_error_in_the_conductance_percent": 0.9}, "PBEsol": {"specific_resistance_fOhm_m2": 0.928, "conductance_per_fOhm_m2": 0.576, "perfect_crystal's_ballistic_conductance_per_fOhm_m2": 1.24, "percent_of_channels_reflected": 53.5, "program's_estimate_of_the_k_sum's_error_in_the_conductance_percent": 0.9}, "LAK": {"specific_resistance_fOhm_m2": 1.06, "conductance_per_fOhm_m2": 0.5199, "perfect_crystal's_ballistic_conductance_per_fOhm_m2": 1.16, "percent_of_channels_reflected": 55.1, "program's_estimate_of_the_k_sum's_error_in_the_conductance_percent": 0.8}}, "clean_boundary's_specific_resistance_fOhm_m2": {"r²SCAN": 0.861, "PBEsol": 0.811, "LAK": 0.937}, "added_resistance_fOhm_m2": {"r²SCAN": 0.123, "PBEsol": 0.117, "LAK": 0.122}, "added_as_percent_of_the_clean": {"r²SCAN": 14, "PBEsol": 14, "LAK": 13}, "agreement": "All 3 methods with a value have it raise the resistance, by 13% to 14%.", "in_r²SCAN": {"guest's_neighbours_within_1.25_times_its_shortest_bonds_A": {"Mo": [2.81, 2.82, 2.83, 2.9, 2.93, 2.94, 3.03, 3.13, 3.23, 3.36, 3.51], "Sn": [3.15, 3.15]}, "widening_over_the_clean_boundary_A": 0.18, "grains'_slide_from_the_start_A": 0.16, "largest_change_in_a_distance_under_3.5_A_from_the_start_A": 0.25, "guest's_Bader_charge_e": -0.17}, "notes_on_the_results": {"doubts": ["In r²SCAN and PBEsol and LAK this cell or the clean one lacks the second, refined self-consistent run, so their difference is less sure."]}}], "the_boundary": {"about": "In r²SCAN, for the clean boundary in the periodic bicrystal. A bond joins atoms within 3.8 Å. An atom is disturbed if its neighbours lie, as a root mean square, over a tenth of the shortest bond from their places in either grain.", "lattice_constants_A": [3.151, 3.151, 3.151], "energy_J_m2": 2.053, "excess_volume_A3_per_A2": 0.22, "repeat's_area_A2": 28.9, "the_boundary's_plane_is": "a glide plane", "disturbed_atoms_per_nm2": 34.6, "net_bonds_missing_per_nm2": 6.9, "shortest_distances_A": {"bicrystal": {"Mo–Mo": 2.45}, "bulk": {"Mo–Mo": 2.73}}}, "structure_at_3.46_guests_per_nm2": {"guest's_place_among_the_atoms_between_counted_from_0": 16, "repeat_in_the_plane_A": [[3.1508, 0.0, 0.0], [-1.5754, 9.186, 0.0]], "lower_crystal": {"fills_the_heights_below_A": 3.349, "vectors_A": [[3.1508, 0.0, 0.0], [1.5754, 9.186, 0.0], [1.5754, 2.1614, 0.5404]], "atoms_A": [["Mo", 0.394, 1.22, 6.321]]}, "atoms_between_A": [["Mo", -1.181, 8.785, 3.62], ["Mo", 1.966, 1.763, 4.161], ["Mo", 0.389, 3.922, 4.703], ["Mo", 1.965, 6.085, 5.245], ["Mo", 0.392, 8.246, 5.78], ["Mo", 0.395, 1.223, 6.324], ["Mo", 1.959, 3.383, 6.872], ["Mo", 0.386, 5.533, 7.397], ["Mo", -1.179, 7.697, 7.932], ["Mo", 1.966, 0.698, 8.482], ["Mo", 0.359, 2.825, 9.038], ["Mo", 1.925, 5.013, 9.544], ["Mo", 0.415, 7.15, 10.081], ["Mo", 0.46, 0.132, 10.562], ["Mo", 1.881, 2.343, 11.279], ["Mo", 0.245, 4.445, 11.665], ["Sn", -1.046, 6.79, 12.566], ["Mo", 2.226, 0.001, 12.706], ["Mo", 1.645, 4.306, 13.831], ["Mo", -0.029, 2.156, 14.092], ["Mo", -0.389, 9.078, 14.941], ["Mo", 1.298, 6.909, 15.381], ["Mo", -0.145, 4.778, 15.943], ["Mo", 1.401, 2.597, 16.412], ["Mo", 2.885, 0.481, 16.991], ["Mo", -0.255, 7.464, 17.532], ["Mo", 1.354, 5.304, 18.074], ["Mo", -0.221, 3.152, 18.602], ["Mo", 1.339, 0.996, 19.146], ["Mo", 1.339, 8.02, 19.68], ["Mo", -0.233, 5.861, 20.228], ["Mo", 1.341, 3.694, 20.768], ["Mo", -0.238, 1.535, 21.306], ["Mo", -0.241, 8.562, 21.847], ["Mo", 1.338, 6.399, 22.386], ["Mo", -0.233, 4.238, 22.929]], "upper_crystal": {"fills_the_heights_above_A": 23.199, "vectors_A": [[-3.1508, 0.0, 0.0], [-1.5754, -9.186, 0.0], [-1.5754, -2.1614, 0.5404]], "atoms_A": [["Mo", -0.239, 5.859, 20.227]]}}, "run_times": ["r²SCAN relaxation between two leads, in our DFT code (62 atoms): 21 s on one H200.", "r²SCAN relaxation of a bicrystal and its third vector, in our DFT code, 2 runs (144 atoms): 219 to 276 s each on 32 vCPUs (AMD EPYC 9755, Intel Xeon).", "r²SCAN relaxation between two leads, in our DFT code (186 atoms): 597 s on 32 vCPUs (AMD EPYC 9755).", "r²SCAN transmission in our DFT code, 2 runs (92 to 276 atoms): 106 to 450 s each on one H100.", "PBEsol transmission in our DFT code (276 atoms): 347 s on one H100.", "LAK transmission in our DFT code (276 atoms): 522 s on one H100.", "PBEsol transmission in our DFT code, 2 runs (92 atoms): 821 to 1,611 s each on 32 vCPUs (AMD EPYC, Intel Xeon).", "LAK transmission in our DFT code, 2 runs (92 atoms): 1,602 to 2,136 s each on 32 vCPUs (AMD EPYC, AMD EPYC 9755).", "r²SCAN relaxation of a bicrystal and its third vector, in our DFT code, 2 runs (48 atoms): 49 to 138 s each on 16 vCPUs (AMD EPYC 9755, Intel Xeon 6975P-C).", "r²SCAN relaxation between two leads, in our DFT code (62 atoms): 17 s on one H100.", "r²SCAN transmission in our DFT code (92 atoms): 4,568 s on 32 vCPUs (AMD EPYC)."]}